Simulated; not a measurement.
{"formula": "LaPdCuAl5", "space_group": "Imm2", "property": "Bader charges", "method": {"name": "r²SCAN, with Bader's analysis of the density", "program": "our DFT code", "known_error": "In our tests on over 100 crystals, our DFT code's and VASP's mean charges of an element differed by 0.01 e in the median, and by about 0.3 e at most, in perchlorates, where our DFT code's match a calculation with all the electrons."}, "notes": ["Sites are numbered by element in the order of the structure's list, and are given only where an element's atoms differ by 0.05 e or more.", "A Bader charge is not an oxidation state: in a salt it's usually smaller, and in an alloy it also counts how the atoms share the space.", "Our own script averages the atoms' charges, and gives any maximum of the density on a bond between two like atoms of a non-metal or metalloid to those atoms.", "Electrons between the atoms, as in an electride, count as an atom's unless the density has a maximum there."], "values": {"mean_charges_e": {"La": 1.46, "Pd": -3.6, "Cu": -2.64, "Al": 0.96}, "charges_of_unlike_sites_e": {"Al1": 1.04, "Al2": 0.84, "Al3": 1.04}, "mean_basin_volumes_Å3": {"La": 22.8, "Pd": 32.9, "Cu": 25.7, "Al": 12.6}}, "structure": {"cell": {"a": 4.089, "b": 7.204, "c": 9.81}, "sites": [["La", "2a", 0, 0, 0], ["Pd", "2b", 0, 0.5, 0.2335], ["Cu", "2b", 0, 0.5, 0.7486], ["Al", "2b", 0, 0.5, 0.9887], ["Al", "4d", 0, 0.1865, 0.3425], ["Al", "4d", 0, 0.1884, 0.6459]], "relaxed_in": "r²SCAN", "starting_structure": "a calculated one from the Open Quantum Materials Database"}, "ground_state": {"method": "r²SCAN", "program": "our DFT code", "energy_above_hull_meV_per_atom": 0, "magnetic_order": "none"}, "run_times": {"this_property": ["Our DFT code, r²SCAN single point with Bader charges (8 atoms, 640 k-points): 28 s on 4 vCPUs (AMD EPYC)."]}}